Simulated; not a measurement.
{"formula": "CrPaTaO6", "space_group": "C2/c", "property": "magnetic ground state among collinear orders", "method": {"name": "r²SCAN+U (U = 1 eV on Cr)", "program": "dft", "known_error": "On oxides and halides with a U in our tests, it told rightly whether a magnet has a net moment or is an antiferromagnet in 158 of 184, missed measured ordered moments by 0.3 μB on average, and gave an order to 10 of 11 that really have none."}, "notes": ["The moments are spins alone, and a site's is that within a sphere whose radius is about 0.4 of its atom's shortest bond.", "The values with spin–orbit coupling rest on a further run, with no atom moved and the spins started along c. All the others leave it out.", "Few compounds of Pa have been made, so a missing competing phase is likelier than usual.", "In our tests on oxides, the gap in r²SCAN with a U missed measured ones by 0.5 eV on average, and was about as often too wide as too narrow.", "With a U, an order of the d orbitals can distort a crystal far more than it really does."], "caution": "Some of these results are doubtful; see the notes after them.", "values": {"magnetic_order": "ferromagnetic", "kind_of_order_is_decided_in_this_method": false, "net_moment_μB_per_formula_unit": 4.0, "magnetisation_T": 0.38, "site_moments_μB": {"Cr": 3.15, "Pa": 0.03}, "with_spin_orbit": {"sizes_of_spin_moments_μB": {"Cr": 3.15}, "net_spin_moment_μB_per_formula_unit": 4.0}, "without_it_on_the_same_k_points": {"sizes_of_spin_moments_μB": {"Cr": 3.15}, "net_spin_moment_μB_per_formula_unit": 4.0}, "list_of_orders": [{"order": "spins opposed in half of the Cr–Cr pairs at 4.60 Å and half at 5.42 Å", "energy_meV_per_magnetic_atom": -0.2}, {"order": "spins opposed in all of the Cr–Cr pairs at 4.60 Å and half at 5.42 Å", "energy_meV_per_magnetic_atom": -0.1}, {"order": "parallel spins", "energy_meV_per_magnetic_atom": 0}, {"order": "spins opposed in all of the Cr–Cr pairs at 4.60 Å and all at 5.42 Å", "energy_meV_per_magnetic_atom": 0.1}]}, "structure": {"cell": {"a": 5.93, "b": 9.08, "c": 9.199, "beta": 99.73}, "sites": [["Cr", "4a", 0, 0, 0], ["Pa", "4e", 0, 0.3265, 0.25], ["Ta", "4e", 0, 0.6728, 0.25], ["O", "8f", 0.0989, 0.4899, 0.6368], ["O", "8f", 0.1348, 0.1732, 0.6336], ["O", "8f", 0.1801, 0.1642, 0.1326]], "relaxed_in": "r²SCAN+U (U = 1 eV on Cr)", "starting_structure": "a calculated one from the Alexandria database"}, "ground_state": {"method": "r²SCAN+U", "program": "dft", "energy_above_hull_meV_per_atom": 174}, "notes_on_the_results": {"notes": ["By their coarse meshes of k-points, the list's energies can be several meV off.", "The lowest orders that were compared lie within 1 meV per magnetic atom of each other, so in this method the crystal would order only below about 10 K, if at all, unless other pairs of spins couple more strongly.", "The crystal's relaxation began in space group P-31c with 18 atoms in the primitive cell, and didn't keep that symmetry.", "The lowest calculated mixture of competing phases rests on the fitted energy of Cr, with which that metal's compounds are usually off by 0.1 eV for each of its atoms, and seldom by over 0.3. Alloys and other metal-rich compounds of Cr are left out in r²SCAN+U, and one of them might lower the mixture.", "The magnetic order is undecided, since the lowest states are too close to rank with confidence. One of them has opposed spins and no net moment, and the values are for another.", "No state is clearly lower than this one, of those found from 14 collinear starts. The list's distances and energies, per Cr, are from rougher runs with fewer k-points, on the structure relaxed from parallel spins. With the full k-points, and relaxed only where that promised a gain, the best other state lies 0.2 meV per Cr lower. That is so slight that parallel spins are shown by convention. The gap depends on the order: in r²SCAN+U and on the same k-points, another state, with opposed spins and no net moment, has a gap that is 0.07 eV wider. The list leaves out further states, from +0.1 up.", "The electrons with a U may settle in several states, and this is the lowest that a search found in this cell. The orbitals with a U have less symmetry than the starting structure, and the atoms were free to follow. A run that starts from free atoms' orbitals, with high parallel spins, ends instead in a metal. That lies 17 meV per atom above the lowest state that a search of the orbitals finds, with both on a starting guess that a learned potential had relaxed and DFT hadn't."]}}